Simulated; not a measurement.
{"formula": "Mg2Pt3In", "space_group": "P-3m1", "property": "electric field gradients and quadrupole couplings", "method": {"name": "r²SCAN", "program": "dft", "known_error": "These runs use's own PAW data, which differ from the ground state's."}, "notes": ["The gradients are for atoms at rest. Vzz is the tensor's principal value of largest size. A coupling is the size of eQVzz/h, for the isotope's tabulated quadrupole moment Q (Stone, IAEA, INDC(NDS)-0833, 2021). A site's number counts its element's sites in the structure's order.", "Spin–orbit coupling is left out, which can move the gradients at and beside Pt and In. In our tests it moved some heavy elements' by next to nothing, and Bi's in Bi₂Se₃ by over half."], "caution": "Some of these results are doubtful; see the notes after them.", "values": {"sites": {"Mg": {"Vzz_1e21_V_per_m2": 0.15, "asymmetry": 0.0, "isotope": "25Mg", "quadrupole_coupling_size_MHz": 0.713, "highest_NQR_line_MHz": 0.214}, "Pt1": {"Vzz_1e21_V_per_m2": -1.91, "asymmetry": 0.0, "Vzz_axis": "along c (towards a neighbouring In)"}, "Pt2": {"Vzz_1e21_V_per_m2": 1.89, "asymmetry": 0.0, "Vzz_axis": "along c (towards a neighbouring Mg)"}, "In": {"Vzz_1e21_V_per_m2": -1.78, "asymmetry": 0.0, "isotope": "115In", "quadrupole_coupling_size_MHz": 33.2, "highest_NQR_line_MHz": 5.53}}}, "structure": {"cell": {"a": 4.514, "c": 5.537}, "sites": [["Mg", "2d", "1/3", "2/3", 0.1633], ["Pt", "1a", 0, 0, 0], ["Pt", "2d", "1/3", "2/3", 0.6733], ["In", "1b", 0, 0, 0.5]], "relaxed_in": "r²SCAN", "starting_structure": "a calculated one from the Alexandria database"}, "ground_state": {"method": "r²SCAN", "program": "dft", "energy_above_hull_meV_per_atom": 42, "magnetic_order": "none"}, "notes_on_the_results": {"notes": ["At Pt1, a coarser mesh of k-points changes the gradient by 18%.", "At Pt2, a coarser mesh of k-points changes the gradient by 5%.", "By Löwdin's projections in the DFT code, Pt1's d orbitals hold 9.35 electrons, and dxy + dx²−y² − (dxz + dyz)/2 − dz² is +0.10, with z along the axis of Vzz; Pt2's d orbitals hold 9.34 electrons, and dxy + dx²−y² − (dxz + dyz)/2 − dz² is −0.04, with z along the axis of Vzz. These counts move charge from anions to cations, so they compare only between sites with like neighbours, and to about 0.03 electron. A positive imbalance makes Vzz more positive, but uneven p orbitals, which aren't counted, often outweigh it.", "The gradient at Pt1 and Pt2 is what is left of large parts that cancel.", "At Mg and In, a coarser mesh of k-points may change the gradient by up to a quarter, or by 0.04 × 10²¹ V/m² where it is small.", "We haven't compared a gradient at Pt1 and Pt2 with measurement, so the known error doesn't cover it.", "The remaining notes are on the crystal's structure and ground state.", "Another structure of this formula, one from Alexandria in space group Cmmm, lies 35 meV per atom below the crystal."]}, "run_times": {"this_property": ["r²SCAN single point with electric field gradients (6 atoms, 3,888 k-points): 1.8 min on 4 vCPUs (Intel Xeon).", "r²SCAN single point with electric field gradients on a coarser k-mesh as a check (6 atoms, 2,304 k-points): 39 s on 4 vCPUs (Intel Xeon).", "r²SCAN single point (6 atoms, 972 k-points): 22 s on 4 vCPUs (Intel Xeon).", "Together these used 11 vCPU-minutes."]}}